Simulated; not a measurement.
{"formula": "SrLa2Te3", "space_group": "P-3m1", "property": "orbital make-up of the electronic states", "method": {"name": "r²SCAN+rVV10, with Löwdin's projections of the states", "program": "our DFT code", "known_error": "In our tests on 61 crystals, our DFT code and VASP agreed within 0.05 eV on a centre and 1 point on a share nine times in ten, but another choice of orbitals often changes a share by 10 to 60% of itself, and typically moves a centre by 0.1 eV, or by 0.3 for an early metal's d and 0.7 for a metal's p."}, "notes": ["Our DFT code projects the states on free atoms' orbitals, made orthogonal by Löwdin's method, and our own script averages over energy, so counts and shares are approximate.", "A shell's centre is the mean energy of the middle 80% of its filled states, over all its element's atoms, and its marks are the means around their 10% and 90% points. Its count includes its share of the bonds, so a formally empty shell has one too.", "Energies are from the Fermi level, and states are counted down to −12 eV, or −17 for La 5d, Te 5s and Te 5p. A shell may have gaps between its marks, so its centre is a mean and needn't be a level. Weight in a distant band can pull a mark far out, and the centre too.", "Densities of states are of both spins, and are converged to about 5%, except beside narrow peaks and in dips. Those at the Fermi level are averaged over about 0.1 eV, so beside a steep edge they take in its tail.", "The rest of the states lies in shells that aren't named, such as most elements' outer s, or in no orbital, as between the atoms. Most metals' empty p shells aren't projected on, so their neighbours' counts and shares take in part of that weight.", "The empty d shell of Sr is projected on for the shares, and not for the counts.", "The d shells of Sr and La are wide enough to take in part of the neighbours' states, so their weight in the filled states and at the Fermi level can be too high.", "The f shell of La is empty in the free atom, so its count is mixed in from other states, and its weight in the filled states and at the Fermi level depends much on the projection.", "These states are calculated without spin–orbit coupling, which would split Te 5p."], "values": {"filled_shells": {"La 5d": {"electrons_per_atom": 2.2, "centre_eV": null, "lower_mark_eV": null, "upper_mark_eV": -0.3}, "La 4f": {"electrons_per_atom": 0.2, "centre_eV": -2.2, "lower_mark_eV": -4.3, "upper_mark_eV": -0.2}, "Te 5s": {"electrons_per_atom": 1.7, "centre_eV": -12.2, "lower_mark_eV": -12.5, "upper_mark_eV": -12.0}, "Te 5p": {"electrons_per_atom": 4.7, "centre_eV": -3.88, "lower_mark_eV": -4.8, "upper_mark_eV": -3.2}}, "states_at_the_fermi_level_per_eV_per_atom": 0.44, "mean_states_per_eV_per_atom_in_ranges_from_the_fermi_level": {"−1.5 to 0 eV": 0.22, "−0.3 to 0 eV": 0.29, "0 to 0.3 eV": 0.68, "0 to 1.5 eV": 2.88}, "shares_at_the_fermi_level_percent": {"La 5d": 65, "La 4f": 15, "Sr 4d": 9, "Te 5p": 5, "the rest": 6}, "states_at_the_fermi_level_per_eV_per_atom_of_its_element": {"Sr 4d": 0.24, "La 5d": 0.87, "La 4f": 0.2, "Te 5s": 0.002, "Te 5p": 0.042}}, "structure": {"cell": {"a": 4.607, "c": 11.331}, "sites": [["Sr", "1a", 0, 0, 0], ["La", "2d", "1/3", "2/3", 0.3446], ["Te", "1b", 0, 0, 0.5], ["Te", "2d", "1/3", "2/3", 0.8283]], "relaxed_in": "r²SCAN+rVV10", "starting_structure": "a calculated one from the Open Quantum Materials Database"}, "ground_state": {"method": "r²SCAN+rVV10", "program": "our DFT code", "energy_above_hull_meV_per_atom": 15, "magnetic_order": "none"}, "notes_on_the_results": {"notes": ["Part of La 5d lies far down, among the s bands, which pull its lower mark down to −8.4 eV, and can pull its centre too, which comes out at −3.04 eV, so neither is given as a value.", "Within 1.5 eV of the Fermi level the density of states, per eV and atom and averaged over about 0.1 eV, is highest (9.60) at +1.30 eV. Unaveraged, it is under 0.002, as in a gap or a very light band, from about −2.55 to −1.35 eV."]}, "run_times": {"this_property": ["Our DFT code, r²SCAN+rVV10 single point with density of states, 2 runs (6 atoms, 324 k-points, 1,734-point k-mesh for the density of states): 17 to 19 s each on 16 vCPUs (AMD EPYC).", "Of these, the runs added for the analysis of the shells (methods run: r²SCAN+rVV10) used 4.5 vCPU-minutes.", "Of these, the runs added for the analysis of the Fermi level (methods run: r²SCAN+rVV10) used 5.1 vCPU-minutes.", "A calculation may also rest on runs that weren't added for it."]}}